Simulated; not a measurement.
{"formula": "KCaRhCl6", "space_group": "P-31c", "property": "refractive index and optical absorption", "method": {"name": "r²SCAN+rVV10 by independent particles, moved to HSE06's gap, without excitons, local fields, phonons or spin–orbit coupling", "program": "dft", "known_error": "In our tests on 54 crystals with direct gaps over 1.2 eV, it missed the refractive index measured below the gap by 3% on average, while Abbe numbers were about a quarter too high, and absorption near the edge was often only half the measured."}, "notes": ["If this gap lies between the filled and the empty d levels of Rh, excitations within that shell can absorb light far below it.", "The onsets share the error of HSE06's gap. In our tests on 13 compounds of Ru, Rh or Os without moments, to which it gave under 2.3 eV, HSE06's gap was always wider than the measured one, by 0.35 eV on average.", "Coordinates of k are in the reciprocal axes of the conventional cell.", "The remaining notes are on the crystal's structure and ground state.", "In our tests on compounds of Rh, Ir, Pd, Pt or Au with oxygen or a halogen, the gap in r²SCAN+rVV10 was typically 30 to 50% narrower than HSE06's, which may itself be too wide."], "values": {"refractive_index_at_long_wavelengths": 1.78, "electronic_permittivity": 3.17, "refractive_index_at_589_nm": 1.82, "refractive_index_at_589_nm_by_polarisation": {"across c": 1.83, "along c": 1.81}, "birefringence_at_long_wavelengths": 0.015, "birefringence_at_589_nm": 0.017, "abbe_number": 24, "onset_of_direct_absorption_at_1_per_μm_eV": 3.72, "onset_above_band_gap_eV": 0.03, "onset_of_direct_absorption_at_10_per_μm_eV": 3.83, "direct_absorption_at_589_nm_per_μm": 0, "efficiency_of_an_ideal_solar_cell_0.5_μm_thick_by_direct_absorption_percent": 0.5}, "structure": {"cell": {"a": 6.645, "c": 12.974}, "sites": [["K", "2b", 0, 0, 0], ["Ca", "2c", "1/3", "2/3", 0.25], ["Rh", "2d", "2/3", "1/3", 0.25], ["Cl", "12i", 0.0419, 0.3858, 0.6428]], "relaxed_in": "r²SCAN+rVV10", "starting_structure": "a calculated one from the Alexandria database"}, "ground_state": {"method": "r²SCAN+rVV10", "program": "dft", "energy_above_hull_meV_per_atom": 45, "magnetic_order": "none"}, "notes_on_the_results": {"notes": ["Every transition is moved up by 1.39 eV, which makes the least direct gap 3.70 eV, as in HSE06. That is also its band gap, to within 0.02 eV.", "The transition across r²SCAN+rVV10's least direct gap, at a point near k = (0.56, −0.11, 0.22), is forbidden or nearly so: its Kane energy 2|p|²/m is under 0.01 eV. The first transition at that point whose mean Kane energy is 1 eV or more lies 1.70 eV higher.", "The polarisations' onsets lie close together: their spread, from where one reaches 1 per μm to where all do, is 0.02 eV.", "Up to 11 eV, the mean ε₂, smoothed by 0.1 eV, has 5 peaks, of which the lowest in energy and the most prominent are 0.79 at 3.9 eV, 5.1 at 5.4 eV, 9.1 at 6.8 eV and 3.0 at 10.0 eV."]}, "run_times": {"this_property": ["HSE06 single point with band energies (18 atoms, 32 k-points, bands at 2 k-points): 55 s on 16 vCPUs (Intel Xeon).", "r²SCAN+rVV10 single point with independent-particle optics (18 atoms, 48 k-points, 187 bands, k·p interpolation between the k-points): 31 s on 4 vCPUs (AMD EPYC).", "r²SCAN+rVV10 single point with independent-particle optics (18 atoms, 48 k-points, 1 k-point for the optics, 53 empty bands): 24 s on 4 vCPUs (AMD EPYC).", "Together these used 18 vCPU-minutes."]}}